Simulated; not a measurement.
{"formula": "YGaF6", "space_group": "Fm-3m", "property": "band gap", "method": {"name": "HSE06, without phonons or spin–orbit coupling, but for the values that name the coupling", "program": "dft"}, "values": {"band_gap_eV": 9.03, "gap_type": "direct", "valence_top_at": "Γ", "conduction_bottom_at": "Γ", "least_direct_gap_eV": 9.03, "band_gap_with_spin_orbit_eV": 9.02}, "structure": {"cell": {"a": 8.111}, "sites": [["Y", "4a", 0, 0, 0], ["Ga", "4b", 0.5, 0.5, 0.5], ["F", "24e", 0.2675, 0, 0]], "relaxed_in": "r²SCAN", "starting_structure": "a calculated one from the Alexandria database"}, "ground_state": {"method": "r²SCAN", "program": "dft", "energy_above_hull_meV_per_atom": 43, "band_gap_eV": 7.61, "magnetic_order": "none"}, "notes_on_the_results": {"notes": ["The gap with spin–orbit coupling is HSE06's, less the 0.01 eV that the coupling takes from the gap in r²SCAN on this structure."], "on_the_method": {"known_error": "In our tests on 19 halides to which it gave over 6 eV, HSE06 was 2 eV narrower than the measured gap on average."}}, "run_times": {"this_property": ["HSE06 single point (8 atoms, 4×4×4 k-mesh): 7 s on 16 vCPUs (AMD EPYC).", "r²SCAN+SOC single point with band energies (8 atoms, 4×4×4 k-mesh, with a search for the band edges over many further k-points): 5 s on 16 vCPUs (AMD EPYC).", "Together these used 3.2 vCPU-minutes.", "Of these, the runs added for a study of the band edges with spin–orbit coupling (methods run: r²SCAN+SOC) used 80 vCPU-seconds.", "A calculation may also rest on runs that weren't added for it."]}}